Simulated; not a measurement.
{"formula": "MnIrS3", "space_group": "R-3", "property": "relaxed structure and formation energy", "method": {"name": "r²SCAN", "program": "dft", "known_error": "On magnetic metals in our tests, it missed measured formation enthalpies by 0.08 eV per atom and volumes by 2% on average. Its competing phases and elements may have used any of our builds. Put on one zero, their energies agreed within 0.13 meV per atom in nine of ten, but about one magnetic run in fifty ended in another state."}, "notes": ["A learned potential took the relaxation's first steps, and DFT finished it. No distortion of lower symmetry was looked for, except any that an order of spins or orbitals brings, so the crystal may be unstable against one.", "The values with spin–orbit coupling rest on a further run, with no atom moved and the spins started along c. All the others leave it out.", "The hull is built from a list of measured and predicted phases of these elements, in the same method. Most of those were relaxed by a learned potential and then loosely by DFT, which in a few left the potential's cell as it was.", "In our tests the cohesive energies of 22 transition metals missed by 0.4 eV per atom on average, and a compound carries its elements' errors in proportion.", "The states at the Fermi level are averaged over about 0.1 eV.", "Our list of phases has no other structure of this formula, so none was compared.", "Without a U, r²SCAN can turn an insulating sulfide or selenide with moments into a metal, as r²SCAN did GaV₄S₈ in our tests, though most such metals had no gap in HSE06 either.", "r²SCAN can give a metal moments that are too large, or that the real one lacks, and can choose the wrong order."], "caution": "Some of these results are doubtful; see the notes after them.", "values": {"formation_energy_eV_per_atom": -0.655, "energy_above_hull_meV_per_atom": 106, "cohesive_energy_eV_per_atom": 4.5, "band_gap_eV": 0.0, "states_at_fermi_level_per_eV_per_atom": 0.3, "unenhanced_sommerfeld_coefficient_mJ_per_K2_per_mol_of_atoms": 0.71, "density_g_per_cm3": 6.55, "volume_Å3_per_atom": 17.41, "magnetic_order": "ferromagnetic", "kind_of_order_is_decided_in_this_method": true, "net_moment_μB_per_formula_unit": 4.0, "formation_energy_with_spin_orbit_eV_per_atom": -0.657, "band_gap_with_spin_orbit_eV": 0.0, "states_at_fermi_level_with_spin_orbit_per_eV_per_atom": 0.31, "dimensions_of_bonding": 3, "is_polar": false, "nearest_neighbours_Å": {"Ir–S": 2.36, "Mn–S": 2.43}, "neighbours": {"Mn": "6 S (3 at 2.43 and 3 at 2.54 Å) [MnS₆ octahedron, angles 80 to 103°]", "Ir": "6 S (3 at 2.36 and 3 at 2.38 Å) [IrS₆ octahedron, angles 83 to 99°]", "S": "2 Ir at 2.36 and 2.38 Å and 2 Mn at 2.43 and 2.54 Å"}, "shortest_distances_of_other_pairs_Å": {"Mn–Ir": 3.18, "Ir–Ir": 3.56, "Mn–Mn": 3.61}, "lowest_mixture_of_other_formulas": [{"formula": "IrS2", "space_group": "Pnma", "share_of_atoms": 0.6, "formation_energy_eV_per_atom": -0.52, "structure_is_from": "the Materials Project"}, {"formula": "MnS", "space_group": "F-43m", "share_of_atoms": 0.4, "formation_energy_eV_per_atom": -1.12, "structure_is_from": "the Materials Project"}], "energy_above_that_mixture_meV_per_atom": 106}, "structure": {"cell": {"a": 6.134, "c": 16.032}, "sites": [["Mn", "6c", 0, 0, 0.1453], ["Ir", "6c", 0, 0, 0.3436], ["S", "18f", 0.0152, 0.3135, 0.2523]], "relaxed_in": "r²SCAN", "before_relaxation": {"source": "a calculated one from the Alexandria database", "space_group": "R-3", "cell": {"a": 5.938, "c": 15.805}, "sites": [["Mn", "6c", 0, 0, 0.1524], ["Ir", "6c", 0, 0, 0.3482], ["S", "18f", 0.0004, 0.3071, 0.2478]]}}, "notes_on_the_results": {"notes": ["Through its 6 S, Mn shares a face with 1 Ir, edges with 3 Mn, and corners with 9 Ir. Through its 6 S, Ir shares a face with 1 Mn, edges with 3 Ir, and corners with 9 Mn.", "The formation energy is relative to antiferromagnetic δ-Mn (lower in r²SCAN than its usual form), fcc Ir and orthorhombic S₈.", "The MnS in the mixture lies 45 meV per atom below its usual form, which is in space group Fm-3m (COD 9008675).", "The Mn ions lie on a symmetry axis and, by a rough count from the net moment, may have their d level partly filled, and no run started from a Jahn–Teller distortion that alternates from ion to ion. So r²SCAN could have missed a gap that needs such a distortion, or an order of the orbitals or charges."]}, "run_times": {"relaxation_and_ground_state": ["The learned potential PET-OMat, first guess at the structure, which DFT may not use (10 atoms): 11 s on 4 vCPUs (AMD EPYC).", "r²SCAN single point (10 atoms, 4×4×4 k-mesh, spin-polarised): 10 s on 4 vCPUs (AMD EPYC).", "r²SCAN single point, 15 runs (spin-polarised): from 7 s (10 atoms, 320 k-points, light settings) to 31 s (20 atoms, 200 k-points, light settings) on 16 vCPUs (AMD EPYC), summing to 4.4 min.", "r²SCAN relaxation, 4 runs (spin-polarised): from 15 s (20 atoms, 108 k-points, 5 steps) to 31 s (40 atoms, 98 k-points, 4 steps) on 16 vCPUs (AMD EPYC), summing to 98 s.", "r²SCAN single point with band energies, 3 runs (10 atoms, 8×8×8 k-mesh, spin-polarised): from 11 s (bands at 15 k-points) to 20 s (bands at 246 k-points) on 16 vCPUs (AMD EPYC), summing to 47 s.", "r²SCAN single point with density of states (10 atoms, 5×5×5 k-mesh, 10×10×10 k-mesh for the density of states, spin-polarised): 8 s on 16 vCPUs (AMD EPYC).", "r²SCAN+SOC single point with density of states (10 atoms, 5×5×5 k-mesh, 10×10×10 k-mesh for the density of states): 31 s on 16 vCPUs (AMD EPYC).", "Together these used 2.0 vCPU-hours."]}}